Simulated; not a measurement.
{"formula": "K2Ag2MgBr6", "space_group": "C2/m", "property": "effective masses", "method": {"name": "r²SCAN+rVV10 without spin–orbit coupling or phonons, as the bare bands' conductivity masses, averaged over each edge's carriers at 300 K", "program": "The DFT code and BoltzTraP2 26.3.1", "known_error": "In our tests against HSE06 with spin–orbit coupling, r²SCAN's mean masses were 8% off for the electrons of 12 semiconductors and 13% off for the holes of nine, which were mostly too light."}, "notes": ["A carrier's mass is the harmonic mean over directions.", "The distance to the next band is the least at one k-point, among the states within 0.1 eV of the edge.", "The remaining notes are on the crystal's structure and ground state.", "r²SCAN+rVV10 puts Cu's and Ag's filled d levels too high, so such a compound's gap is typically 1 to 2 eV too narrow, and can close."], "structure": {"cell": {"a": 14.208, "b": 7.466, "c": 7.232, "beta": 120.83}, "sites": [["K", "4i", 0.2484, 0, 0.6884], ["Ag", "4i", 0.4208, 0, 0.2799], ["Mg", "2a", 0, 0, 0], ["Br", "4i", 0.2112, 0, 0.0931], ["Br", "8j", 0.0592, 0.2465, 0.3052]], "relaxed_in": "r²SCAN+rVV10", "starting_structure": "a calculated one from the Alexandria database"}, "values": {"electron_mass_mₑ": 0.38, "electron_masses_by_direction_mₑ": {"along b": 0.31, "at 10° from a": 0.39, "at 10° from the normal to the ab plane": 0.46}, "electron_density_of_states_mass_mₑ": 0.37, "effective_density_of_conduction_states_at_300_K_per_cm3": 5.7e+18, "conduction_bottom_at": "Γ", "distance_to_the_next_conduction_band_eV": 1.55, "hole_mass_mₑ": 1.5, "hole_masses_by_direction_mₑ": {"along b": 0.72, "along a": 1.8, "normal to the ab plane": 28}, "hole_density_of_states_mass_mₑ": 2.9, "effective_density_of_valence_states_at_300_K_per_cm3": 1.3e+20, "valence_top_at": "Γ", "distance_to_the_next_valence_band_eV": 0.05}, "ground_state": {"method": "r²SCAN+rVV10", "program": "dft", "energy_above_hull_meV_per_atom": 80, "magnetic_order": "none"}, "run_times": {"this_property": ["r²SCAN+rVV10 single point with band energies, 6 runs (11 atoms, 30 k-points): from 9 s (bands at 56 k-points) to 26 s (bands at 227 k-points) on 16 vCPUs (Intel Xeon), summing to 98 s.", "BoltzTraP2, band interpolation and Boltzmann transport (11 atoms, 3 bands, 567 irreducible k-points): 20 s on 4 vCPUs (AMD EPYC).", "Together these used 27 vCPU-minutes."]}}